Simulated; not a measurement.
{"formula": "MoGa5", "space_group": "P6_322", "property": "Bader charges", "method": {"name": "r²SCAN, with Bader's analysis of the density", "program": "our DFT code", "known_error": "In our tests on over 100 crystals, our DFT code's and VASP's mean charges of an element differed by 0.01 e in the median, and by about 0.3 e at most, in perchlorates, where our DFT code's match a calculation with all the electrons."}, "notes": ["Sites are numbered by element in the order of the structure's list, and are given only where an element's atoms differ by 0.05 e or more.", "A Bader charge is not an oxidation state: in a salt it's usually smaller, and in an alloy it also counts how the atoms share the space.", "Our own script averages the atoms' charges, and gives any maximum of the density on a bond between two like atoms of a non-metal or metalloid to those atoms.", "Electrons between the atoms, as in an electride, count as an atom's unless the density has a maximum there."], "caution": "The crystal's structure or ground state is in some doubt; see the notes after the results.", "structure": {"cell": {"a": 4.954, "c": 8.794}, "sites": [["Mo", "2c", "1/3", "2/3", 0.25], ["Ga", "2b", 0, 0, 0.25], ["Ga", "2d", "1/3", "2/3", 0.75], ["Ga", "6g", 0.6547, 0, 0]], "relaxed_in": "r²SCAN", "starting_structure": "a calculated one from the Alexandria database"}, "values": {"mean_charges_e": {"Mo": 0.14, "Ga": -0.03}, "charges_of_unlike_sites_e": {"Ga1": 0.1, "Ga2": -0.04, "Ga3": -0.07}, "mean_basin_volumes_Å3": {"Mo": 17.2, "Ga": 15.2}}, "ground_state": {"method": "r²SCAN", "program": "our DFT code", "energy_above_hull_meV_per_atom": 112, "magnetic_order": "none"}, "notes_on_the_results": {"notes": ["The remaining notes are on the crystal's structure and ground state.", "Another structure of this formula, one built by analogy with a form of MoAl₅, in space group R-3c, lies 5 meV per atom below the crystal."]}, "run_times": {"this_property": ["Our DFT code, r²SCAN single point with Bader charges (12 atoms, 600 k-points): 1.9 min on 4 vCPUs (Intel Xeon)."]}}